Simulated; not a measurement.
{"formula": "Ni6RhZn", "space_group": "Fmmm", "property": "magnetic ground state among collinear orders", "method": {"name": "r²SCAN", "program": "dft", "known_error": "On metals of V to Ni other than oxides and halides in our tests, it told rightly whether a magnet has a net moment or is an antiferromagnet in 82 of 96, made strong magnets' net moments 14% too large on average, and gave moments to 13 of 22 that have no magnetic order. Its competing phases and elements may have used any of our builds. Put on one zero, their energies agreed within 0.13 meV per atom in nine of ten, but about one magnetic run in fifty ended in another state."}, "notes": ["The moments are spins alone, and a site's is that within a sphere whose radius is about 0.4 of its atom's shortest bond.", "A label such as Ni1 counts that element's sites, in the structure's order.", "Moments that are too large can reverse the polarisation's sign, as they do in iron.", "In our tests r²SCAN made most magnetic metals' net moments too large, a few by over half. A weak moment can be several times too large, and even a large one may not be real."], "caution": "Some of these results are doubtful; see the notes after them.", "values": {"magnetic_order": "ferromagnetic", "kind_of_order_is_decided_in_this_method": true, "net_moment_μB_per_formula_unit": 4.56, "magnetisation_T": 0.59, "site_moments_μB": {"Ni1": 0.76, "Ni2": 0.73, "Rh": 0.62, "Zn": -0.04}, "spin_polarisation_at_fermi_level_percent": -63, "list_of_orders": [{"order": "parallel spins", "energy_meV_per_magnetic_atom": 0}, {"order": "spins opposed in all of the Ni2–Ni2 pairs at 2.40 Å, half of the Ni1–Ni2 pairs at 2.48 Å, none of the Ni2–Ni2 pairs at 2.66 Å and all of the Ni1–Ni1 pairs at 3.55 Å (0.5 μB on Ni and 0.3 μB on Rh)", "energy_meV_per_magnetic_atom": 58}, {"order": "spins opposed in none of the Ni2–Ni2 pairs at 2.40 Å and all at 2.66 Å (0.6 μB on only 2/3 of the Ni and no moment on Rh)", "energy_meV_per_magnetic_atom": 58}]}, "structure": {"cell": {"a": 5.034, "b": 7.088, "c": 10.124}, "sites": [["Ni", "8i", 0, 0, 0.2491], ["Ni", "16j", 0.25, 0.25, 0.1313], ["Rh", "4a", 0, 0, 0], ["Zn", "4b", 0, 0, 0.5]], "relaxed_in": "r²SCAN", "starting_structure": "a calculated one from the Alexandria database"}, "ground_state": {"method": "r²SCAN", "program": "dft", "energy_above_hull_meV_per_atom": 56}, "notes_on_the_results": {"notes": ["By their coarse meshes of k-points, the list's energies can be several meV off.", "The polarisation is averaged over about 0.1 eV, and is negative since it favours the minority spin.", "This is the lowest state found from 28 collinear starts. The list's distances and energies, per Ni or Rh atom, are from rougher runs with fewer k-points, on the structure relaxed from parallel spins. With the two compared states relaxed and with the full k-points, the best other state lies 55 meV per Ni or Rh atom higher. The list leaves out further states, from +59 up."]}}